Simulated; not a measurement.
{"formula": "Ca2BiO4", "space_group": "Fd-3m", "property": "relaxed structure and formation energy", "method": {"name": "r²SCAN", "program": "dft", "known_error": "On oxides and halides in our tests, it missed measured formation enthalpies by 0.07 eV per atom and volumes by 1% on average. Its competing phases and elements may have used one too. Put on one zero, their energies agreed within 0.13 meV per atom in nine of ten, but about one magnetic run in fifty ended in another state."}, "notes": ["A learned potential took the relaxation's first steps, and DFT finished it. No distortion of lower symmetry was looked for, except any that an order of spins or orbitals brings, so the crystal may be unstable against one.", "The values with spin–orbit coupling rest on a further run, with no atom moved and the spins started along c. All the others leave it out. In our tests on four compounds of Pb, formation energies lay 0.12 eV per atom below measured enthalpies on average without the coupling, and 0.03 below with it.", "The hull is built from a list of measured and predicted phases of these elements, in the same method. Most of those were relaxed by a learned potential and then loosely by DFT, which in a few left the potential's cell as it was.", "Without spin–orbit coupling, which lowers free atoms of Tl, Pb, Bi and Po, the cohesive energy is too high.", "The formation energy is relative to fcc Ca, rhombohedral Bi and O₂ molecules.", "Its gap is called direct or indirect in the zone of the magnetic cell, which is twice as large as the crystal's primitive cell and folds its bands.", "r²SCAN can choose the wrong magnetic order, or give one to a crystal that really has none."], "caution": "Some of these results are doubtful; see the notes after them.", "values": {"formation_energy_eV_per_atom": -2.291, "energy_above_hull_meV_per_atom": 77, "cohesive_energy_eV_per_atom": 4.84, "band_gap_eV": 0.3, "gap_is_direct": false, "least_direct_gap_eV": 0.58, "density_g_per_cm3": 5.38, "volume_Å3_per_atom": 15.57, "magnetic_order": "antiferromagnetic", "kind_of_order_is_decided_in_this_method": true, "net_moment_μB_per_formula_unit": 0.0, "formation_energy_with_spin_orbit_eV_per_atom": -2.229, "band_gap_with_spin_orbit_eV": 0.3, "dimensions_of_bonding": 3, "is_polar": false, "nearest_neighbours_Å": {"Bi–O": 2.14, "Ca–O": 2.35}, "neighbours": {"Ca": "6 O at 2.35 Å [CaO₆ octahedron]", "Bi": "4 O at 2.14 Å [BiO₄ tetrahedron]", "O": "1 Bi at 2.14 Å and 3 Ca at 2.35 Å"}, "shortest_distances_of_other_pairs_Å": {"Ca–Ca": 3.38, "Ca–Bi": 3.96}, "lowest_mixture_of_other_formulas": [{"formula": "Ca4Bi2O9", "space_group": "P2_1/c", "share_of_atoms": 0.536, "formation_energy_eV_per_atom": -2.258, "structure_is_by_analogy": true}, {"formula": "CaBi2O4", "space_group": "C2/c", "share_of_atoms": 0.25, "formation_energy_eV_per_atom": -1.875, "structure_is_from": "the Materials Project"}, {"formula": "CaO", "space_group": "Fm-3m", "share_of_atoms": 0.214, "formation_energy_eV_per_atom": -3.219, "structure_is_from": "the Materials Project"}], "energy_above_that_mixture_meV_per_atom": 77}, "structure": {"origin_choice": 2, "cell": {"a": 9.554}, "sites": [["Ca", "16c", 0, 0, 0], ["Bi", "8b", 0.375, 0.375, 0.375], ["O", "32e", 0.2454, 0.2454, 0.2454]], "relaxed_in": "r²SCAN", "before_relaxation": {"source": "a calculated one from the Open Quantum Materials Database", "space_group": "Fd-3m", "origin_choice": 2, "cell": {"a": 9.552}, "sites": [["Ca", "16c", 0, 0, 0], ["Bi", "8b", 0.375, 0.375, 0.375], ["O", "32e", 0.245, 0.245, 0.245]]}}, "notes_on_the_results": {"notes": ["Through its 6 O, Ca shares edges with 6 Ca, and corners with 6 Bi. Through its 4 O, Bi shares corners with 12 Ca.", "Another structure of this formula, one from Alexandria in space group Pbam, lies 35 meV per atom below the crystal. That structure has a formation energy of −2.326 eV per atom and 14.3 Å³ per atom, and is listed with 14 atoms in its primitive cell. On its own mesh of k-points, that structure's gap is zero in r²SCAN.", "Spin–orbit coupling changes the gap by at most a third, and on average narrows the direct gaps by under a third of the least one, so the bands are taken not to be inverted by it.", "In r²SCAN, a gap as narrow as this crystal's is often half the real one, or less.", "By the formula's charges, its Bi has a partly filled s shell, so in the real crystal those ions may split into two valences, and have no moments. In our tests the lowest forms of BaBiO₃, SrBiO₃ and BiO₂ had two Bi sites and no moments."]}, "run_times": {"relaxation_and_ground_state": ["The learned potential PET-MAD, first guess at the structure, which DFT may not use (14 atoms): 12 s on 4 vCPUs (Intel Xeon).", "r²SCAN single point, 17 runs (14 atoms): from 8 s (5×5×5 k-mesh, light settings) to 42 s (5×5×5 k-mesh, spin-polarised, light settings) on 4 vCPUs (AMD EPYC), summing to 6.0 min.", "r²SCAN single point, 9 runs (spin-polarised): from 10 s (28 atoms, 64 k-points, light settings) to 38 s (28 atoms, 216 k-points) on 16 vCPUs (AMD EPYC), summing to 2.6 min.", "r²SCAN relaxation (14 atoms, 6×6×6 k-mesh, spin-polarised, 5 steps): 13 s on 16 vCPUs (AMD EPYC).", "r²SCAN single point with band energies, 4 runs (28 atoms, spin-polarised): from 19 s (36 k-points, bands at 16 k-points) to 55 s (216 k-points, bands at 65 k-points) on 16 vCPUs (AMD EPYC), summing to 2.6 min.", "r²SCAN+SOC single point with band energies, 2 runs (28 atoms, 36 k-points): 3.8 min (bands at 16 k-points) and 20 min (with a search for the band edges over many further k-points) on 16 vCPUs (AMD EPYC).", "Together these used 8.1 vCPU-hours."]}}